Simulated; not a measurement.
{"formula": "Ba2CuOsO6", "space_group": "I4/mmm", "property": "optical response and colour of a metal", "method": {"name": "r²SCAN+U (U = 3 eV on Cu)", "program": "dft", "known_error": "In our tests on 21 metals, its reflectance near 633 nm missed the measured one by 4 percentage points in the median, but by 19 to 28 in copper, TiN and AuAl₂, and in an earlier test by 38 in VN."}, "notes": ["The spectrum is that of independent particles, without local fields or spin–orbit coupling. The free electrons' damping isn't calculated, but taken as 0.1 eV. The transitions between bands are smeared by 0.1 eV, and their lifetimes, which would smooth peaks and dips, are left out.", "A reflectance is a flat surface's at normal incidence, and the colour is that of its mirror reflection in daylight. They and ε are means over polarisations. The film is free-standing and has that mean ε, and the sunlight is AM1.5G. The sphere is far smaller than the wavelength, and a value for a range is a mean over photon energy.", "These are the figures of the magnetic order that is given, and can change much with that order. The plasma energy and colour can be far off if the moments are false.", "The lowest plasmon is taken as the first energy at which ε₁ rises through zero with an ε₂ under 2, or under 5 if that zero is sharp. The strongest peak of energy loss can lie far higher.", "The remaining notes are on the crystal's structure and ground state.", "The magnetic orders were compared without spin–orbit coupling, which is strong on Os, and can change which is lowest.", "r²SCAN+U can choose the wrong magnetic order, or give one to a crystal that really has none."], "caution": "The crystal's structure or ground state is in some doubt; see the notes after the results.", "structure": {"cell": {"a": 5.57, "c": 8.584}, "sites": [["Ba", "4d", 0, 0.5, 0.25], ["Cu", "2a", 0, 0, 0], ["Os", "2b", 0, 0, 0.5], ["O", "4e", 0, 0, 0.2782], ["O", "8h", 0.2543, 0.2543, 0]], "relaxed_in": "r²SCAN+U (U = 3 eV on Cu)", "starting_structure": "a calculated one from the Materials Project"}, "values": {"unscreened_plasma_energy_of_free_electrons_eV": 1.75, "least_unscreened_plasma_energy_over_polarisations_eV": 1.23, "polarisation_of_plasmon_and_onset": "across c", "lowest_plasmon_eV": 0.92, "interband_onset_eV": null, "width_of_clear_window_above_plasmon_eV": 0.99, "reflectance_percent": {"450 nm": 28, "550 nm": 23, "633 nm": 21, "650 nm": 21}, "permittivity_at_633_nm": {"ε1": 7.2, "ε2": 1.1}, "interband_ε2": {"0.5 eV": 1.7, "0.75 eV": 0.09, "1 eV": 0.01, "1.25 eV": 0.01, "1.5 eV": 0.08, "2 eV": 1.2, "3 eV": 6.1, "5 eV": 1.3}, "colour_CIELAB": {"L*": 55, "a*": 1, "b*": -7, "C*": 7}, "sunlight_absorbed_by_an_opaque_piece_percent": 77, "daylight_through_a_10_nm_film_percent": 73, "width_of_hyperbolic_range_eV": 0.23, "absorption_of_a_small_sphere_in_water_um2_per_um3": {"400 to 700 nm": 6.3, "700 to 1350 nm": 0.72}, "mean_interband_ε2_from_800_to_2500_nm": 0.17}, "ground_state": {"method": "r²SCAN+U", "program": "dft", "energy_above_hull_meV_per_atom": 10, "magnetic_order": "ferromagnetic", "kind_of_order_is_decided_in_this_method": false}, "notes_on_the_results": {"notes": ["The free electrons' plasma energy is 1.75 eV (2.0 across c and 1.2 along c). The plasmon is given for light polarised across c, where the crystal conducts best. With the transitions between bands, the lowest plasmon lies at 0.92 eV, where that polarisation's ε₁ rises through zero and ε₂, with the free electrons' part, is 0.50. By axis, the lowest plasmons are: 0.92 eV across c and 0.61 eV along c.", "Up to 8 eV, the mean ε₂ of the transitions between bands has a local peak of 7.6 at 3.6 eV. For light polarised across c, the ε₂ of the transitions between bands is already over 1 at 0.3 eV, the lowest energy that is looked at, so no onset is given. But it falls under 1 higher up. Counting only energies below 5 eV, it stays there longest from 0.58 eV, and that stretch ends at 1.91 eV. It stays under 1 from the plasmon up to 1.91 eV, which is a clear window of 0.99 eV.", "Between 0.5 and 5 eV, a small sphere of it in water absorbs with its most prominent peak at 0.76 eV, where its cross-section for each volume is 56 μm² per μm³ and ε is −3.4 + 0.95i for the polarisation that absorbs most. The sphere's plasmon needs ε₁ near −3.5 and a small ε₂.", "From 0.65 eV to 0.88 eV the crystal is hyperbolic: ε₁ is negative for one polarisation and positive for another, and in both larger in size than ε₂. The loss matters least at 0.72 eV, where ε is −4.6 + 1.2i across c and 1.8 + 0.47i along c. Its lower end is set by the positive ε₁, and just beyond it ε is 0.57 + 0.73i along c. Its upper end is set by the negative ε₁, and just beyond it ε is −0.53 + 0.56i across c.", "The remaining notes are on the crystal's structure and ground state.", "The crystal's relaxation began in space group I4/m with 10 atoms in the primitive cell, and ended within 0.03 Å of the higher symmetry of space group I4/mmm.", "The magnetic order is undecided, since the lowest states are too close to rank with confidence.", "The crystal comes out as a metal with its U, which suits insulators: a U favours moments, and an order of charges or orbitals that would open a gap can be missed."]}, "run_times": {"this_property": ["r²SCAN+U single point with independent-particle optics (10 atoms, 9×9×9 k-mesh, 58 empty bands, spin-polarised): 16 min on 16 vCPUs (AMD EPYC)."]}}